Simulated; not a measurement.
{"property": "core-level binding energies and their shifts (XPS)", "surface": "amorphous Si₂N₂O with 1.7 NH₂, 3.4 OH and 3.4 NH per nm²", "species": "InMe3 (trimethylindium), adsorbed whole. Its In is bonded to 1 O of the surface.", "structure_from": "r²SCAN+rVV10 in our DFT code relaxed it, after a search with a learned potential. It's the lowest structure found in which the adsorbate stays whole, and its reactions, which may lead lower, weren't searched for. In that functional it lies at -1.04 eV from the clean slab and the free adsorbate.", "series": ["Core levels after adsorption of the compounds MMe3 on amorphous Si₂N₂O with 1.7 NH₂, 3.4 OH and 3.4 NH per nm², changing the central atom M"], "slab": "The slab was cut from a glass that learned NEP potentials quenched from the melt, and that r²SCAN+rVV10 relaxed to zero stress. Its lower part is held, and the cut bonds there are capped with H. The learned PET-MAD-S 1.6 annealed both the glass and the slab's top, and r²SCAN+rVV10 then chose among several forms. Here its cell has 38 N, 18 O, 35 Si, 33 H, In and 3 C in all, on 1.18 nm², which makes 0.85 of the added species per nm². This is one patch of 1.2 nm² of one glass, whose sites differ from each other and from other patches'. Its top has tetrahedra that share an edge, which may be unusually reactive. The clean face is metastable, as a rearranged form of a slab of 115 atoms lies about 2.6 eV lower in r²SCAN+rVV10.", "definition": "A binding energy is the energy that takes one electron out of that atom's core shell, with the other electrons relaxed and the nuclei held, as in the main line of an X-ray photoelectron spectrum (XPS). It counts from the clean face's vacuum level, with the substrate's own lines held where they are on the clean face, as spectra are aligned in practice. A measured spectrum counts from the sample's Fermi level, and so lies several eV lower, so it's the distances between the lines here, the substrate's included, that compare with one. A shift is this line less the other, so that a positive one is a higher binding energy. Its initial-state part is the change in the depth of the shell's Kohn–Sham level without a hole, and its final-state part is the rest, which is negative where the hole is better screened. Satellites, multiplets and vibrations are left out.", "method": "Plane-wave PAW DFT in VASP 6.6.1, in r²SCAN, HSE06 and PBEsol, all on that one structure, with a cutoff of 450 eV, real-space projectors, Gaussian smearing of 0.05 eV, the Γ point, and the Coulomb kernel cut off across the vacuum. The PAW files are N_GW, O, Si_GW, H, In_d and C. Each energy is the difference of two self-consistent total energies, with and without the hole (ΔSCF). The hole is spherical and has no spin, and the rest of the core is frozen. The runs have no spin. The electron leaves the slab. Our own classical correction turns the thin slab, with a hole in every cell, into a thick solid with one hole. It treats the hole as a charge in a layered dielectric (after Komsa and Pasquarello, Phys. Rev. Lett. 110, 095505, 2013), whose permittivity is the slab's own answer to a field in r²SCAN. With a hole the bands' fillings are held, with few or no empty bands, so VASP's warnings of too few bands and of their order are expected. The energy is minimised until a step gains under 3 meV, or for at most 16 steps (twice, if those still gain over 30), in PBEsol from the ground state's orbitals, and then in each other functional from the last one's. That aims at the state which grows out of the ground state, though where the hole pulls an empty level down, electrons can drift into it. Charges are Bader's, from critic2, and count the hole's own. They're only a rough guide to a shift, since a hole makes its atom's basin swell, and the border between two atoms of one element moves easily. So a species' gain of Bader electrons overstates what the hole draws from the slab, most of all where its atom is bonded to the surface. A bond here is a distance within about 0.4 Å of the sum of two covalent radii.", "scale": "The calculation gives only differences, so each functional is made to match one measured line of each element, which no shift depends on: In 3d5/2 at 443.9 eV from the Fermi level in indium (as given by the X-Ray Data Booklet), with HSE06 made to match r²SCAN on InMe3 gas instead; C 1s at 290.84 eV in CH4 gas (as given by Wang and Chong, 2025); O 1s at 539.9 eV in H2O gas (as given by Ozaki et al., 2016); N 1s at 405.52 eV in NH3 gas (as given by Jana and Herbert, 2023); Si 2p3/2 at 107.1 eV in SiH4 gas (our estimate from the 107.3 eV that Ozaki et al., 2016 give for Si 2p, which we take for the doublet's centre). ", "known_errors": "Our lab check was on OH, water and small molecules on oxides, half of them on TiO₂. r²SCAN missed 14 measured shifts between two lines of one element in one sample by 0.30 eV on average, or 11% of their mean size (HSE06 by 0.31 eV and PBEsol by 0.29 eV), and by 1.1 at most, and had the right sign in 14 of the 14 of 0.2 eV or more. It missed 4 distances between lines of unlike elements by 0.34 eV on average, or 0.16% (HSE06 by 0.26 eV and PBEsol by 0.53 eV), and by 0.5 at most. That met our own marks. It had no case like this one, with such a species on this sort of substrate, so these values' errors may be larger. The scale of In is set in a metallic crystal, and carries over to other materials less well. On such scales r²SCAN's binding energies of gases were off from measurements by -0.1 to +0.1 eV for Sn, -1.2 to -0.3 eV for Ti, -1.1 to -0.3 eV for Cr, +0.3 to +0.4 eV for Fe and +0.2 to +0.9 eV for Co (at most 0.3%), and no other element was tested. A distance between such a line and another element's has that error too, and shifts between like compounds should be surer. On the molecules by which we chose the PAW files, r²SCAN's shifts differed on average from those of all-electron PySCF, whose whole core relaxes, by 0.04 eV for In (2%; 3 molecules; 0.08 eV in the final-state part alone), 0.05 eV for C (1%; 10 molecules; 0.03 eV in the final-state part alone), 0.03 eV for O (2%; 8 molecules; 0.05 eV in the final-state part alone), 0.04 eV for N (1%; 8 molecules; 0.02 eV in the final-state part alone) and 0.18 eV for Si (7%; 6 molecules; 0.11 eV in the final-state part alone). In tests on a few insulators and semiconductors, a line moved by 0.03 eV on average and 0.16 at most with the holes twice as far apart, at the same coverage (21 holes, in PBEsol); by 0.03 eV on average and 0.10 at most with a thicker slab (9 holes, in PBEsol); by 0.01 eV on average and 0.08 at most with a finer k-mesh (15 holes, in PBEsol); by 0.03 eV on average and 0.13 at most with a cutoff of 600 eV and exact projectors (9 holes, in r²SCAN). Between our thin slabs of one compound, the distance of the substrate's own lines from each other varies by up to about 0.4 eV (0.7 in SrTiO₃). No shift of a surface species from a free molecule was checked against measurements, and such a one also has the error of the face's vacuum level. The lines are for this coverage, and include the field of the species in the other cells. In three PBEsol tests outside metals, a quarter of the coverage moved a line by 0.14 to 0.37 eV, or 14 to 27% of the species' change to the vacuum level. A line also depends on its structure: bonds 0.02 Å shorter moved one molecule's Hf 4f by 0.22 eV.", "substrate": {"about": "Its own lines are of a hole on one atom near the clean slab's middle, which is only 5 Å under its outermost atoms, moved by their initial-state shifts to the mean of that element's atoms there.", "binding_energy_eV": {"Si 2p3/2": {"r²SCAN": 106.66, "HSE06": 106.7, "PBEsol": 106.46}, "N 1s": {"r²SCAN": 402.2, "HSE06": 402.26, "PBEsol": 402.29}, "O 1s": {"r²SCAN": 536.35, "HSE06": 536.32, "PBEsol": 536.35}}, "standard_deviation_of_those_atoms'_levels_in_r²SCAN_eV": {"Si": 0.25, "N": 0.28, "O": 0.31}, "electronic_permittivity_in_the_slab's_middle_in_r²SCAN": 3.4, "change_of_the_vacuum_level_from_the_clean_face's_in_r²SCAN_eV": 0.28}, "lines": [{"line": "In 3d5/2", "atom": "In1", "which_is": "In in InMe3, bonded to 3 C, and to O of the surface", "atoms_like_it_with_itself": 1, "bond_lengths_ang": {"C": [2.17, 2.19, 2.19], "surface O": [2.37]}, "height_over_the_clean_face's_outermost_heavy_atom_ang": 1.1, "binding_energy_eV": {"r²SCAN": 448.85, "HSE06": 448.85, "PBEsol": 448.81}, "shifts": [{"from": "free InMe3's In bonded to 3 C", "eV": {"r²SCAN": -1.64, "HSE06": -1.65, "PBEsol": -1.69}, "initial-state_part_in_r²SCAN_eV": -0.64, "final-state_part_in_r²SCAN_eV": -1.0}], "in_r²SCAN": {"bader_charge_without_and_with_the_hole_e": [1.27, 1.65], "species'_gain_of_bader_electrons_with_the_hole": 0.12, "correction_for_the_hole's_images_already_included_eV": 2.98}}, {"line": "C 1s", "atom": "C2", "which_is": "C in InMe3, bonded to 3 H and In", "atoms_like_it_with_itself": 3, "bond_lengths_ang": {"H": [1.09, 1.09, 1.1], "In": [2.19]}, "height_over_the_clean_face's_outermost_heavy_atom_ang": 0.9, "binding_energy_eV": {"r²SCAN": 288.16, "HSE06": 288.18, "PBEsol": 288.25}, "shifts": [{"from": "free InMe3's C bonded to 3 H and In", "eV": {"r²SCAN": -1.19, "HSE06": -1.2, "PBEsol": -1.23}, "initial-state_part_in_r²SCAN_eV": -0.29, "final-state_part_in_r²SCAN_eV": -0.9}], "in_r²SCAN": {"bader_charge_without_and_with_the_hole_e": [-0.45, -1.22], "species'_gain_of_bader_electrons_with_the_hole": 0.09, "range_of_the_like_atoms'_initial-state_shifts_from_this_one_eV": [-0.01, 0.06], "correction_for_the_hole's_images_already_included_eV": 2.98}}, {"line": "O 1s", "atom": "O3", "which_is": "surface O bonded to H and Si, and to In of the species", "atoms_like_it_with_itself": 1, "bond_lengths_ang": {"H": [0.98], "Si": [1.66], "species In": [2.37]}, "hydrogen_bonds": ["donated to N, 2.10 Å from the H"], "height_over_the_clean_face's_outermost_heavy_atom_ang": -1.0, "binding_energy_eV": {"r²SCAN": 537.26, "HSE06": 537.23, "PBEsol": 537.17}, "shifts": [{"from": "the substrate's own line", "eV": {"r²SCAN": 0.91, "HSE06": 0.91, "PBEsol": 0.82}, "initial-state_part_in_r²SCAN_eV": 0.57, "final-state_part_in_r²SCAN_eV": 0.34}], "in_r²SCAN": {"bader_charge_without_and_with_the_hole_e": [-1.48, -0.91], "correction_for_the_hole's_images_already_included_eV": 2.7}}], "agreement_of_the_functionals": {"shifts_whose_sign_they_agree_on": 3, "shifts_whose_sign_they_disagree_on": 0, "their_mean_span": "0.06 eV, or 5% of the shifts' mean size"}, "clean_face's_top_atoms'_binding_energies_in_r²SCAN_eV": ["O bonded to H and Si, 1.0 Å deep: 537.09", "O bonded to H and Si, 0.4 Å deep: 537.96", "O bonded to 2 Si, 2.8 Å deep: 536.64"], "structure": {"about": "In Å, with z along the outward normal. The atoms with lines are numbered, and the rest of the species and the slab's nearest atoms follow.", "cell_ang": [[10.922, 0.0, 0.0], [0.068, 10.791, 0.0], [0.0, 0.0, 25.0]], "atoms": ["In1 0.00 0.00 0.00", "C2 1.76 1.29 -0.13", "O3 0.77 -0.91 -2.05", "C -1.92 0.92 -0.50", "H -2.22 1.68 0.22", "H -2.70 0.15 -0.55", "H -1.84 1.38 -1.49", "H 1.82 2.11 0.58", "H 1.68 1.69 -1.15", "H 2.65 0.66 -0.05", "C 0.03 -1.94 0.98", "H -0.43 -1.90 1.96", "H -0.54 -2.65 0.37", "H 1.05 -2.31 1.10", "H 1.28 -1.71 -1.79", "Si -0.07 -1.15 -3.47", "H 3.34 2.33 -1.18", "H -4.12 1.71 -1.84", "H -0.21 2.98 -0.59", "N 0.36 -2.78 -3.91", "H 1.46 -4.18 -0.81", "O 4.22 2.65 -1.42", "N -1.72 -1.00 -3.21", "O 0.20 2.62 -3.39", "N -0.17 3.89 -1.04", "N 0.18 0.14 -4.67", "N -2.15 1.50 -4.38", "H -2.28 -1.71 -2.74", "N -4.37 2.31 -2.63", "Si -3.15 2.75 -3.73", "H -4.27 -2.27 -1.37", "N 1.84 -3.73 -1.63", "H 4.34 -0.05 -2.64", "N -2.03 4.04 -3.28", "Si -0.40 3.99 -2.72", "H -0.58 4.59 -0.44", "Si 1.24 -4.13 -3.18", "Si -2.50 -0.20 -4.49"]}, "run_times": ["the ground state of a slab in VASP, in PBEsol and then r²SCAN and then HSE06, with its answer to a field (128 atoms): 1,057 s on 16 vCPUs (Intel Xeon).", "a core hole of a slab in VASP, in PBEsol and then r²SCAN and then HSE06, 3 runs (128 atoms): 525 to 586 s each on 16 vCPUs (AMD EPYC, Intel Xeon)."]}